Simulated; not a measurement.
{"formula": "Y5Bi4Se", "space_group": "I4/m", "property": "Bader charges", "method": {"name": "r²SCAN+rVV10, with Bader's analysis of the density", "program": "our DFT code", "known_error": "In our tests on over 100 crystals, our DFT code's and VASP's mean charges of an element differed by 0.01 e in the median, and by about 0.3 e at most, in perchlorates, where our DFT code's match a calculation with all the electrons."}, "notes": ["A Bader charge is not an oxidation state: in a salt it's usually smaller, and in an alloy it also counts how the atoms share the space.", "Our own script averages the atoms' charges, and gives any maximum of the density on a bond between two like atoms of a non-metal or metalloid to those atoms.", "Electrons between the atoms, as in an electride, count as an atom's unless the density has a maximum there.", "The values leave out spin–orbit coupling."], "structure": {"cell": {"a": 9.78, "c": 6.205}, "sites": [["Y", "2a", 0, 0, 0], ["Y", "8h", 0.209, 0.4007, 0], ["Bi", "8h", 0.0962, 0.699, 0], ["Se", "2b", 0, 0, 0.5]], "relaxed_in": "r²SCAN+rVV10", "starting_structure": "a calculated one from the Alexandria database"}, "values": {"mean_charges_e": {"Y": 1.71, "Bi": -1.75, "Se": -1.55}, "mean_basin_volumes_Å3": {"Y": 17.2, "Bi": 43.8, "Se": 35.5}}, "ground_state": {"method": "r²SCAN+rVV10", "program": "our DFT code", "energy_above_hull_meV_per_atom": 9, "magnetic_order": "none"}, "run_times": {"this_property": ["Our DFT code, r²SCAN+rVV10 single point with Bader charges (10 atoms, 320 k-points): 16 s on 16 vCPUs (AMD EPYC)."]}}